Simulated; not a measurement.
{"formula": "LuMnO3", "space_group": "P6_3cm", "property": "the elastic constants, and the bulk, shear and Young's moduli, in a hybrid", "method": {"name": "small strains in a hybrid, starting from the crystal as relaxed in B3LYP", "program": "dft", "run_in": "B3LYP", "as_run": ["The DFT code strained the relaxed crystal in B3LYP. Its stresses aren't corrected for its coarse k-mesh, since we make no such correction for a magnetic insulator."], "in_general": "The crystal is strained slightly along each independent direction, in the hybrid that relaxed it and its own magnetic order. Each cell's atoms are relaxed on a coarse k-mesh, and r²SCAN's change of stress on a fine one corrects for that, except in a magnetic or correlated insulator, or where a strain nearly closes r²SCAN's gap. The moduli are Hill's means at 0 K. The DFT code relaxes the crystal and each strained cell's atoms, and gives the stresses. Our own scripts combine them and fit the constants."}, "notes": ["The DFT code strained the relaxed crystal in B3LYP. Its stresses aren't corrected for its coarse k-mesh, since we make no such correction for a magnetic insulator."], "structure": {"cell": {"a": 6.09, "c": 11.432}, "sites": [["Lu", "2a", 0, 0, 0], ["Lu", "4b", "1/3", "2/3", 0.0446], ["Mn", "6c", 0.3337, 0, 0.2753], ["O", "2a", 0, 0, 0.3007], ["O", "4b", "1/3", "2/3", 0.2543], ["O", "6c", 0.3057, 0, 0.1115], ["O", "6c", 0.3609, 0, 0.4386]], "relaxed_in": "B3LYP", "starting_structure": "a measured one from the Crystallography Open Database"}, "values": {"bulk_modulus_in_GPa": 168, "shear_modulus_in_GPa": 83, "Young's_modulus_in_GPa": 213}, "notes_on_the_results": {"notes": ["Elastic constants in GPa (atoms relaxed under strains of about 1%, x along a and y in the plane of a and b, averaged over magnetic domains): C₁₁ = 237, C₁₂ = 112, C₁₃ = 125, C₃₃ = 344, C₄₄ = 107.", "A polycrystal, by Hill's mean: bulk modulus 168 GPa, shear modulus 82.8 GPa, Young's modulus 213 GPa, Poisson's ratio 0.29."], "on_the_method": {"caveats": ["Its ground state is ferrimagnetic by opposed spins, unequal in size or number, on sites that are all alike in the starting structure."]}}, "run_times": {"this_calculation": ["B3LYP relaxation in a fixed cell for the elastic constants, 7 runs (30 atoms, 24 k-points, spin-polarised): from 2.5 min (3 steps) to 9.7 min (5 steps) on 32 vCPUs, summing to 33 min."]}}